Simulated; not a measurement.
{"formula": "AgAlGeO4", "space_group": "I-4", "property": "second-order optical susceptibility", "method": {"name": "r²SCAN perturbation theory to third order, for the electrons at low frequency with the ions held", "program": "The DFT code for the response for the crystal's structure, with our own scripts for the figures over directions", "known_error": "In our tests on 17 crystals with gaps over 1.5 eV in r²SCAN, a main entry was typically 15% from the one measured with infrared light and at worst 3 times it, in NaNO₂, and small entries were far rougher."}, "notes": ["The response has local fields but no excitons, and keeps r²SCAN's own gap, which is about 2.2 eV on its k-mesh, though a mesh can miss the band edges.", "d is half of χ⁽²⁾, in Voigt's notation with x, y and z along a, b and c. Symmetry, and Kleinman's at low frequency, gives the entries that aren't listed, and all change sign in the inverted crystal.", "A powder's d is Kurtz and Perry's root mean square over orientations, which ignores phase matching. The largest d is a size, without its sign.", "The remaining notes are on the crystal's structure and ground state.", "r²SCAN puts Cu's and Ag's filled d levels too high, so such a compound's gap is typically 0.8 to 1.5 eV too narrow, and can close."], "structure": {"cell": {"a": 5.059, "c": 7.82}, "sites": [["Ag", "2a", 0, 0, 0], ["Al", "2b", 0, 0, 0.5], ["Ge", "2c", 0, 0.5, 0.25], ["O", "8g", 0.1417, 0.2533, 0.3764]], "relaxed_in": "r²SCAN", "starting_structure": "a calculated one from the Alexandria database"}, "values": {"powder_d_pm_per_V": 0.44, "largest_d_with_pump_and_harmonic_polarised_alike_pm_per_V": 0.6, "light_polarised_for_that_d": "at θ = 55° from z and φ = −11° from x", "d_pm_per_V": {"d31": -0.48, "d14": 0.2}, "refractive_indices_for_light_polarised": {"across c": 1.748, "along c": 1.747}, "miller_ratio_pm_per_V": 0.051}, "ground_state": {"method": "r²SCAN", "program": "dft", "energy_above_hull_meV_per_atom": 63, "magnetic_order": "none"}, "notes_on_the_results": {"notes": ["Miller's ratio is the powder's d over the cube of the mean linear susceptibility. The run bounds its own numerical error at 0.01 pm/V in an entry of d, which leaves out the errors of the cutoff and the PAW data.", "The structure was relaxed with older ones."]}, "run_times": {"this_property": ["r²SCAN DFPT Raman tensors and χ⁽²⁾ with their ground state (7 atoms, 5×5×5 k-mesh, further k-points of its own for the field's response): 55 s on 16 vCPUs (Intel Xeon)."]}}